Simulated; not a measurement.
{"material": "Fd-3m HfMo₂(100) on I4/mmm In(110)", "family": "joints between two conductors", "design": {"substrate": "In", "film": "HfMo2", "fit": 1}, "method": "One abrupt interface between two stoichiometric slabs in vacuum, at 0 K, with the film strained to the substrate. Indices are on the axes of each space group's standard setting. Each crystal was relaxed beforehand in r²SCAN+rVV10 in VASP. The learned potential PET-MAD ranked its faces and endings, and with D3 chose the arrangement, and but for magnetic metals and some other magnets set the film's thinning and inner displacements and each slab's far face, which DFT holds as they are. r²SCAN+rVV10 in our DFT code (PAW, 480 eV, dipole correction) relaxed up to 6 Å on each side of the interface, and the same atoms of each slab alone, for up to three pairs of endings. The values are those of the pair with the highest work of separation less the cost of its two cuts, which is the potential's less what the bare slabs gain in DFT.", "check_against_measurements": {"summary": "The works were compared with published values for 30 pairs. The 6 pairs of solid elements, whose values rest on estimated surface energies, were 0.27 J/m² off (root mean square), but the 24 of a metal on a carbide, nitride or boride, mostly measured as liquid drops and then raised by 28% (the median by which the solid metals' calculated surface energies exceed their liquids' measured surface tensions), were 1.3 J/m² too high on average, and their differences hardly beat predicting none (1.15 against 1.26 J/m²). The work functions of 41 faces, nearly all of elements, were 0.31 eV off, and 0.11 eV too low on average. Works between other compounds, and the distance, are unchecked. About a fifth of the library was added after this comparison: most of its magnets, ordered alloys and semimetals, every crystal of over 24 atoms, and those with Pr, Nd or a noble gas.", "properties": {"work of separation": {"bar": "missed, with an error in a change of 1.18 J/m², against a bar of 0.45 and 1.44 for predicting no change", "least_change_taken_as_resolved": "1.45 J/m²"}, "contact potential": {"bar": "missed, with an error in a change of 0.41 eV, against a bar of 0.30 and 0.82 for predicting no change", "least_change_taken_as_resolved": "0.45 eV"}}}, "warnings": ["Nothing tests how far the two crystals would react in time, or whether this interface could be grown. Other faces, endings or oxygen contents can give very different values."], "caution": "Some of these results are doubtful; see the notes after them.", "substrate": {"formula": "In", "space_group": "I4/mmm", "face": "(110)", "cells_in_the_ending": 1, "outer_planes_before_relaxing": "In, In at 2.3 Å", "bare_work_function_eV": 4.1}, "film": {"formula": "HfMo2", "space_group": "Fd-3m", "face": "(100)", "cells_in_the_ending": 1, "outer_planes_before_relaxing": "Mo₂, Hf at 0.9 Å, Mo₂ at 1.9 Å, Hf at 2.8 Å", "on_the_relaxed_bare_face": "each element's outermost atom lies at a depth of 0.0 Å for Mo and 0.9 Å for Hf", "note": "The lattice lengths are the unstrained crystal's, and the bare levels the strained film's.", "bare_work_function_eV": 3.78}, "fit": "2 cells of HfMo₂(100) on 5 of In(110), with [010] along [3-3-1], in 55.2 Å² and 67 atoms; the film is strained by −0.9% and −1.9% in the plane and +1.5% along its normal", "values": {"work_of_separation_J_per_m2": 3.36, "shortest_distance_across_A": 2.88, "contact_potential_eV": -0.32}, "standard_errors": {}, "definitions": {"work_of_separation_J_per_m2": "The energy to part the interface into two relaxed slabs, with the film still strained.", "shortest_distance_across_A": "The shortest distance between an atom of the substrate and one of the film.", "contact_potential_eV": "The film's work function less the substrate's, on the bare faces that join."}, "search": ["the learned potential PET-MAD, with D3's dispersion, relaxed 30 placings of 3 pairs of endings, and has a work of separation of 3.24 J/m² for this one", "HfMo₂ ends, before relaxing and in one cell of its face, in Mo₂, Hf at 0.9 Å, Mo₂ at 1.9 Å, Hf at 2.8 Å"], "other_endings": ["in the same DFT with HfMo₂ ending in Hf, Mo₂ at 0.9 Å, Hf at 1.9 Å, Mo₂ at 2.8 Å, which ranks 0.25 J/m² behind: contact potential −0.29 eV and work of separation 3.10 J/m², with a bare work function of 3.81 eV for HfMo₂ and Mo–In nearest across (its joined cell's furthest atom, of In, moved 1.82 Å; less sure, for a rearranged joined cell and a slab that may have changed form)", "in the same DFT with HfMo₂ ending in Mo, Hf at 0.9 Å, Mo₂ at 1.9 Å, Hf at 2.8 Å (the cut goes through a plane of Mo₂, and leaves it partly filled, with Mo), which ranks 0.28 J/m² behind: contact potential −0.52 eV and work of separation 3.37 J/m², with a bare work function of 3.58 eV for HfMo₂ and Mo–In nearest across (its joined cell's furthest atom, of In, moved 2.38 Å; less sure, for a rearranged joined cell and a slab that may have changed form)"], "bonding": "shortest distance across 2.88 Å (Mo–In, the film's atom first); contacts within 1.17 times their covalent radii and 0.7 Å of both atoms' shortest: Mo–In 36.2 per nm² at 2.88–3.09 Å, Hf–In 10.9 per nm² at 3.11–3.23 Å", "structure": {"cell_A": [[3.26, 6.645, 0.0], [-6.676, 3.322, 0.0], [0.0, 0.0, 38.4]], "symbols": "In In In In In In In In In In In In In In In In In In In In In In In In In Hf Mo Mo Hf Mo Mo Hf Mo Mo Hf Mo Mo Hf Mo Mo Hf Mo Mo Hf Mo Mo Hf Mo Mo Hf Mo Mo Hf Mo Mo Hf Mo Mo Hf Mo Mo Hf Mo Mo Hf Mo Mo", "substrate_atoms": 25, "positions_from_the_learned_potential_A": [[-3.35, 3.32, 7.47], [-1.71, 4.98, 9.81], [-3.35, 3.32, 12.14], [-2.33, 5.66, 14.78], [-1.67, 3.59, 16.74], [-3.38, 6.64, 7.47], [-1.74, 8.3, 9.81], [-3.38, 6.64, 12.14], [-0.26, 7.51, 16.09], [-3.34, 8.37, 16.65], [-3.41, 9.97, 7.47], [-5.03, 4.98, 9.81], [-0.0, 0.0, 12.14], [-4.98, 3.27, 14.65], [-4.47, 3.62, 18.08], [-0.03, 3.32, 7.47], [1.62, 4.98, 9.81], [-0.03, 3.32, 12.14], [1.36, 5.15, 14.39], [-5.26, 5.87, 16.11], [-0.06, 6.64, 7.47], [-1.68, 1.66, 9.81], [-0.06, 6.64, 12.14], [-1.19, 1.76, 14.43], [0.53, 5.3, 18.07], [1.36, 2.78, 30.93], [-5.73, 3.17, 30.18], [-3.17, 4.03, 30.18], [-1.11, 1.94, 29.21], [-4.88, 4.84, 28.28], [-4.02, 2.35, 28.27], [-3.67, 9.41, 27.36], [-4.06, 6.5, 26.4], [0.13, 2.35, 26.39], [-4.45, 3.59, 25.45], [-3.25, 8.16, 24.5], [-0.69, 0.69, 24.5], [-5.31, 6.09, 23.56], [-5.7, 3.18, 22.6], [-3.2, 4.01, 22.6], [-1.11, 1.93, 21.65], [-4.88, 4.84, 20.72], [-4.02, 2.35, 20.71], [-3.67, 9.41, 19.8], [-4.01, 6.52, 18.78], [0.06, 2.34, 18.77], [-0.35, 7.76, 30.93], [-0.76, 4.83, 30.18], [1.8, 5.69, 30.18], [-2.82, 6.92, 29.21], [0.09, 6.51, 28.28], [0.95, 4.01, 28.27], [-1.97, 4.43, 27.36], [-2.35, 1.52, 26.4], [-1.58, 7.33, 26.39], [0.52, 5.25, 25.45], [-1.54, 3.18, 24.5], [-2.4, 5.67, 24.5], [-0.34, 7.75, 23.56], [-0.72, 4.84, 22.6], [1.77, 5.67, 22.6], [-2.82, 6.92, 21.65], [0.1, 6.5, 20.72], [0.95, 4.01, 20.71], [-1.97, 4.43, 19.81], [-2.3, 1.55, 18.76], [-1.63, 7.32, 18.79]], "relaxed_positions_A": [[-3.35, 3.32, 7.47], [-1.71, 4.98, 9.81], [-3.35, 3.32, 12.14], [-2.38, 5.74, 14.9], [-1.7, 3.67, 16.91], [-3.38, 6.64, 7.47], [-1.74, 8.3, 9.81], [-3.38, 6.64, 12.14], [-0.32, 7.61, 16.3], [-3.43, 8.58, 16.87], [-3.41, 9.97, 7.47], [-5.03, 4.98, 9.81], [0.0, 0.0, 12.14], [-4.96, 3.26, 14.72], [-4.46, 3.58, 18.3], [-0.03, 3.32, 7.47], [1.62, 4.98, 9.81], [-0.03, 3.32, 12.14], [1.1, 5.2, 14.64], [-5.24, 5.9, 16.23], [-0.06, 6.64, 7.47], [-1.68, 1.66, 9.81], [-0.06, 6.64, 12.14], [-1.14, 1.72, 14.59], [0.52, 5.27, 18.29], [1.37, 2.75, 31.12], [-5.72, 3.14, 30.37], [-3.17, 4.0, 30.37], [-1.11, 1.91, 29.4], [-4.87, 4.81, 28.47], [-4.02, 2.32, 28.46], [-3.67, 9.38, 27.55], [-4.06, 6.47, 26.59], [0.13, 2.32, 26.58], [-4.45, 3.56, 25.64], [-3.24, 8.13, 24.69], [-0.68, 0.66, 24.69], [-5.3, 6.06, 23.72], [-5.7, 3.14, 22.76], [-3.19, 3.98, 22.77], [-1.11, 1.9, 21.78], [-4.88, 4.82, 20.87], [-4.01, 2.29, 20.84], [-3.67, 9.38, 19.98], [-3.98, 6.48, 18.87], [0.04, 2.29, 18.87], [-0.34, 7.73, 31.12], [-0.76, 4.8, 30.37], [1.8, 5.66, 30.37], [-2.82, 6.89, 29.4], [0.09, 6.48, 28.47], [0.95, 3.98, 28.46], [-1.96, 4.4, 27.55], [-2.35, 1.49, 26.59], [-1.58, 7.3, 26.58], [0.52, 5.22, 25.64], [-1.54, 3.15, 24.69], [-2.39, 5.64, 24.69], [-0.33, 7.72, 23.71], [-0.73, 4.81, 22.77], [1.77, 5.64, 22.76], [-2.82, 6.89, 21.78], [0.09, 6.49, 20.86], [0.95, 3.95, 20.84], [-1.96, 4.4, 19.98], [-2.23, 1.53, 18.9], [-1.71, 7.25, 18.91]], "largest_force_eV_per_A": 0.032}, "notes_on_the_results": {"warnings": ["The joined cell has rearranged, moving an atom of In in In by 2.7 Å, and another search could end elsewhere.", "The calculated cell of In differs in shape from its measured one by over 5%, so the fit and the strains may not be the real crystal's.", "In the joined cell, through much of the slab of In, some distances between neighbours have changed by about 0.5 Å beyond any strain, so it may no longer have the structure that is named."]}, "run_times": ["structure search with the learned potential PET-MAD and D3 (67 atoms): 129 s on 16 vCPUs (Intel Xeon).", "r²SCAN+rVV10 relaxation of a slab in our DFT code, 7 runs (25 to 67 atoms): 28 to 298 s each on 16 vCPUs (AMD EPYC, Intel Xeon).", "r²SCAN+rVV10 single point of a slab in our DFT code, 7 runs (25 to 67 atoms): 29 to 235 s each on 16 vCPUs (AMD EPYC, Intel Xeon)."]}